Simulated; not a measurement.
{"material": "amorphous SiO₂/largely crystalline HfO₂ with an oxide layer of 50% Na and 50% Nb", "family": "dipole layers between amorphous silica and largely crystalline hafnia", "design": {"dopant": "Na", "codopant": "Nb", "share": 50}, "added_cations_1e14_per_cm2": {"Na": 3.63, "Nb": 3.63}, "method": "Learned potentials made this structure. NEP89 quenched the two films, and PET-MAD relaxed them, and then, with every mass set to 25 u, melted the middle of the stack at 5000 K, held it at 3200 K for 4.5 ps, cooled it to 1400 K in 9 ps and then to 100 K, and relaxed it. r²SCAN at 500 eV (PAW, Γ point, dipole correction) then relaxed it for up to 12 steps, towards 0.12 eV/Å. Atoms tagged 0 stayed where the potentials put them, and those tagged 2 moved as one body. The undoped stacks' and crystalline oxides' values were calculated beforehand in the DFT code, with the same PAW files. A threshold shift is the vacuum step of a blank, which is the same stack with a layer of HfO₂, less this stack's.", "check_against_measurements": "This method missed its check: for six elements, differences between mean shifts were 0.32 V off, where 0.25 was allowed and predicting no change gives 0.44. That supports a large change's direction, and not its size. The other quantities are unchecked. No measured shift was compared for Na. No measured shift was compared for Nb.", "limits": "There is no silicon channel, gate metal or fixed charge, and the layer was put at the interface by hand. The potentials have no explicit long-range electrostatics. PET-MAD's energies favour large dipoles more than r²SCAN's do, so it probably exaggerates differences between layers. The slab's free faces can set its gap. The melt's height is fixed by an assumed volume for each oxide, which the added thickness mostly repeats.", "note": "This is one small glass. Its step scatters from glass to glass by 0.6 to 1.2 V, depending on the layer, so only the mean of many is a prediction. A state's shares are as the DFT code divides it among the atoms, and another division would give other shares.", "zero_of_the_shifts": "The blank only adds HfO₂ to HfO₂, which should shift nothing, yet its vacuum step lies 0.26 ± 0.05 V from that of the stack with no layer, for an unknown cause. So the zero of these shifts is unsure by about that much, and those from the blank were mostly more negative than the measured ones.", "threshold_shift_of_all_cells_V": {"mean": -1.181, "standard_error": 0.086, "cells": 126, "mean_from_the_stack_with_no_layer": -0.92}, "r2SCAN": {"vacuum_step_hafnia_less_silica_eV": -0.446, "slab_gap_eV": 3.493, "highest_filled_state_shares": {"O": 0.95, "Si": 0.0, "Hf": 0.05, "Na": 0.0, "Nb": 0.0}, "lowest_empty_state_shares": {"O": 0.33, "Si": 0.0, "Hf": 0.07, "Na": 0.01, "Nb": 0.59}, "threshold_shift_V": -0.322, "largest_force_left_eV_per_angstrom": 0.088, "dopants": {"Na": {"effective_coordination_number": 4.0, "oxygen_bond_angstrom": 2.37, "share_of_its_oxygens_on_Si": 0.36, "share_of_its_oxygens_on_Hf": 0.57}, "Nb": {"effective_coordination_number": 4.44, "oxygen_bond_angstrom": 1.908, "share_of_its_oxygens_on_Si": 0.11, "share_of_its_oxygens_on_Hf": 0.89}}, "Si_O_Si_bridges": 45, "oxygens_on_one_Si": 6, "O_O_bonds": 0}, "structure_from_the_learned_potentials": {"cell_angstrom": [10.5, 10.5, 29.0], "elements": "O Si Si O O Si Si O O Si O O O O O O Si Si O O O O O Si O O O O O Si O O Si Si Si O O O O O Si O Si O O Si O Si O O O O O O Si Si Si O Si O Si O O O O O Si Si Si O O O O O Hf O O O O O Hf O Hf O Hf O O O O Hf O O O O O Hf O Hf Hf O Hf O O Hf Hf O O O O Hf O O Hf O O Hf Hf O Hf Hf O Hf Hf O O O Hf O O O O Hf O Hf O O Hf Hf O O O O O O O O O O Na Nb Nb Na Na Nb O O O O O Na O Nb O O", "tags": "10001001011011011111001100001111101001110010110010011001110010110010011122221221212122121122222112222121121211221221121211111121211221122211111111111111111111111111", "positions_angstrom": [[1.57, 10.432, 11.871], [0.858, 0.258, 6.645], [0.683, 7.931, 6.297], [0.767, 7.976, 7.928], [6.539, 2.259, 12.914], [5.648, 7.048, 6.552], [1.409, 3.101, 6.71], [1.515, 7.253, 12.279], [6.904, 7.275, 5.5], [4.105, 3.392, 11.084], [2.915, 0.826, 9.852], [8.52, 2.298, 8.173], [5.033, 2.06, 10.87], [6.48, 10.346, 11.909], [2.857, 6.079, 8.017], [2.529, 2.986, 10.958], [0.876, 6.125, 11.318], [6.366, 1.409, 11.537], [8.14, 8.263, 11.018], [9.602, 0.254, 12.491], [10.346, 3.455, 6.452], [1.143, 9.414, 5.763], [4.488, 3.876, 12.612], [0.067, 0.273, 11.237], [4.306, 6.373, 5.896], [8.108, 4.556, 6.951], [7.948, 8.412, 7.584], [8.141, 2.042, 5.7], [7.897, 2.166, 16.72], [8.019, 2.877, 9.611], [8.29, 5.755, 11.85], [1.853, 5.477, 10.258], [4.268, 7.775, 11.953], [8.178, 8.204, 5.964], [6.697, 8.98, 11.09], [1.36, 10.481, 8.168], [1.685, 6.778, 5.77], [3.922, 9.366, 11.67], [6.274, 9.336, 9.57], [10.245, 6.906, 10.49], [8.206, 0.493, 6.253], [6.148, 6.028, 7.7], [9.206, 4.369, 12.059], [6.993, 0.261, 7.348], [0.23, 4.938, 12.21], [2.742, 10.022, 10.808], [1.627, 2.932, 8.297], [8.802, 3.104, 6.776], [10.243, 9.675, 10.045], [5.395, 8.51, 7.281], [6.852, 3.969, 9.202], [9.065, 3.646, 10.596], [3.926, 6.937, 10.591], [9.749, 0.4, 6.768], [2.838, 5.842, 6.423], [1.838, 2.101, 9.752], [8.658, 6.79, 10.618], [5.906, 7.826, 11.924], [6.639, 9.308, 8.017], [1.596, 1.596, 6.077], [5.223, 2.924, 13.772], [2.412, 4.269, 6.138], [2.193, 8.802, 9.894], [7.524, 1.607, 10.442], [9.667, 7.594, 5.774], [8.064, 9.692, 5.258], [3.281, 5.805, 9.602], [0.899, 9.18, 9.018], [7.376, 5.182, 8.268], [8.2, 6.195, 9.203], [8.863, 3.565, 13.374], [4.25, 4.511, 9.898], [4.474, 6.627, 21.93], [4.144, 8.376, 23.741], [2.996, 10.127, 23.315], [6.953, 4.877, 23.695], [3.158, 4.644, 19.88], [9.397, 8.38, 23.738], [6.996, 10.13, 21.735], [6.14, 6.348, 17.825], [0.332, 1.377, 22.209], [9.648, 7.981, 14.027], [5.589, 4.876, 22.216], [5.702, 1.419, 20.01], [2.999, 3.126, 23.313], [1.701, 4.882, 23.691], [2.186, 2.337, 15.979], [7.002, 6.621, 21.733], [3.144, 2.464, 18.601], [9.525, 1.261, 17.372], [4.472, 3.127, 21.922], [4.47, 10.13, 21.93], [9.723, 6.63, 21.925], [1.7, 1.377, 23.681], [9.396, 4.882, 23.742], [1.784, 10.018, 19.632], [8.62, 0.258, 18.858], [8.252, 6.627, 23.318], [5.587, 1.379, 22.22], [9.394, 1.373, 23.737], [8.25, 3.128, 23.323], [5.918, 9.699, 17.88], [1.746, 3.131, 21.729], [1.495, 3.187, 19.577], [9.419, 10.082, 14.523], [7.002, 3.128, 21.737], [0.643, 10.255, 17.967], [9.722, 3.131, 21.933], [9.906, 1.424, 15.273], [9.76, 8.694, 18.28], [9.716, 10.127, 21.92], [6.955, 8.377, 23.687], [9.816, 4.996, 18.081], [1.746, 10.124, 21.728], [1.751, 6.627, 21.728], [4.842, 3.254, 19.518], [6.96, 6.569, 19.651], [4.141, 1.382, 23.741], [6.876, 10.128, 19.533], [2.998, 6.626, 23.316], [1.142, 9.674, 14.499], [8.02, 2.291, 14.732], [2.154, 6.303, 19.317], [3.714, 4.823, 15.589], [0.528, 4.962, 19.984], [1.767, 6.909, 15.299], [0.337, 4.881, 22.214], [0.381, 8.608, 20.034], [1.703, 8.379, 23.685], [3.362, 10.177, 18.348], [3.435, 6.798, 17.702], [8.25, 10.126, 23.317], [6.953, 1.381, 23.696], [3.842, 6.871, 15.458], [5.621, 8.348, 20.002], [4.143, 4.873, 23.736], [0.336, 8.381, 22.21], [5.585, 8.378, 22.217], [8.449, 5.357, 19.34], [0.917, 1.34, 20.136], [5.778, 4.898, 20.13], [5.158, 3.733, 17.556], [8.079, 8.266, 19.277], [9.22, 9.531, 16.469], [3.849, 7.361, 13.454], [1.677, 4.602, 17.722], [4.176, 8.69, 16.236], [7.609, 0.372, 14.492], [2.092, 1.59, 13.736], [6.394, 5.029, 16.5], [4.323, 8.588, 18.23], [5.623, 0.027, 15.674], [7.412, 6.897, 13.64], [3.046, 3.606, 16.84], [2.938, 8.164, 19.702], [10.289, 2.949, 18.241], [0.154, 6.855, 17.999], [6.244, 3.606, 14.898], [5.897, 6.313, 15.249], [2.338, 0.025, 16.333], [0.392, 1.647, 10.371], [0.998, 7.915, 13.999], [4.325, 1.78, 14.362], [8.259, 4.969, 16.611]]}, "structure_after_r2SCAN": {"cell_angstrom": [10.5, 10.5, 29.0], "elements": "O Si Si O O Si Si O O Si O O O O O O Si Si O O O O O Si O O O O O Si O O Si Si Si O O O O O Si O Si O O Si O Si O O O O O O Si Si Si O Si O Si O O O O O Si Si Si O O O O O Hf O O O O O Hf O Hf O Hf O O O O Hf O O O O O Hf O Hf Hf O Hf O O Hf Hf O O O O Hf O O Hf O O Hf Hf O Hf Hf O Hf Hf O O O Hf O O O O Hf O Hf O O Hf Hf O O O O O O O O O O Na Nb Nb Na Na Nb O O O O O Na O Nb O O", "tags": "10001001011011011111001100001111101001110010110010011001110010110010011122221221212122121122222112222121121211221221121211111121211221122211111111111111111111111111", "positions_angstrom": [[1.577, 10.464, 11.81], [0.858, 0.258, 6.645], [0.683, 7.931, 6.297], [0.767, 7.976, 7.928], [6.491, 2.366, 12.839], [5.648, 7.048, 6.552], [1.409, 3.101, 6.71], [1.461, 7.388, 12.191], [6.904, 7.275, 5.5], [4.103, 3.422, 11.006], [2.93, 0.864, 9.795], [8.52, 2.298, 8.173], [5.022, 2.082, 10.809], [6.49, 10.398, 11.887], [2.857, 6.079, 8.017], [2.527, 3.008, 10.931], [0.883, 6.205, 11.276], [6.353, 1.456, 11.503], [8.161, 8.324, 10.951], [9.573, 0.35, 12.408], [10.346, 3.455, 6.452], [1.143, 9.414, 5.763], [4.471, 3.992, 12.493], [0.068, 0.312, 11.191], [4.306, 6.373, 5.896], [8.108, 4.556, 6.951], [7.948, 8.412, 7.584], [8.141, 2.042, 5.7], [7.82, 2.436, 16.619], [8.038, 2.899, 9.606], [8.302, 5.828, 11.789], [1.909, 5.529, 10.285], [4.296, 7.844, 11.867], [8.178, 8.204, 5.964], [6.717, 9.031, 11.071], [1.36, 10.481, 8.168], [1.685, 6.778, 5.77], [3.981, 9.436, 11.561], [6.258, 9.368, 9.56], [10.256, 6.92, 10.378], [8.206, 0.493, 6.253], [6.148, 6.028, 7.7], [9.22, 4.451, 11.999], [6.993, 0.261, 7.348], [0.238, 5.017, 12.166], [2.76, 10.064, 10.752], [1.627, 2.932, 8.297], [8.802, 3.104, 6.776], [10.244, 9.686, 10.029], [5.395, 8.51, 7.281], [6.852, 3.969, 9.202], [9.091, 3.696, 10.552], [4.004, 6.981, 10.509], [9.749, 0.4, 6.768], [2.838, 5.842, 6.423], [1.842, 2.118, 9.73], [8.671, 6.847, 10.553], [5.935, 7.875, 11.902], [6.639, 9.308, 8.017], [1.596, 1.596, 6.077], [5.173, 3.06, 13.674], [2.412, 4.269, 6.138], [2.211, 8.822, 9.868], [7.538, 1.64, 10.438], [9.667, 7.594, 5.774], [8.064, 9.692, 5.258], [3.311, 5.834, 9.58], [0.899, 9.18, 9.018], [7.376, 5.182, 8.268], [8.19, 6.225, 9.162], [8.848, 3.672, 13.311], [4.25, 4.515, 9.806], [4.328, 6.913, 21.684], [3.998, 8.663, 23.495], [2.85, 10.413, 23.069], [6.807, 5.163, 23.448], [3.033, 4.919, 19.643], [9.252, 8.666, 23.492], [6.85, 10.417, 21.489], [6.045, 6.614, 17.578], [0.186, 1.663, 21.962], [9.563, 8.12, 13.91], [5.443, 5.162, 21.97], [5.566, 1.686, 19.775], [2.853, 3.413, 23.066], [1.555, 5.169, 23.445], [2.026, 2.584, 15.769], [6.856, 6.907, 21.487], [3.016, 2.724, 18.396], [9.465, 1.533, 17.273], [4.326, 3.413, 21.676], [4.324, 10.416, 21.684], [9.577, 6.917, 21.679], [1.554, 1.663, 23.435], [9.251, 5.169, 23.495], [1.656, 10.301, 19.394], [8.51, 0.516, 18.694], [8.106, 6.914, 23.072], [5.441, 1.666, 21.974], [9.249, 1.659, 23.49], [8.104, 3.414, 23.077], [5.79, 9.979, 17.655], [1.6, 3.417, 21.482], [1.369, 3.472, 19.357], [9.313, 10.224, 14.446], [6.856, 3.414, 21.491], [0.509, 10.506, 17.733], [9.576, 3.417, 21.687], [9.809, 1.57, 15.18], [9.622, 8.922, 18.11], [9.57, 10.414, 21.674], [6.81, 8.663, 23.441], [9.728, 5.276, 17.826], [1.6, 10.41, 21.482], [1.605, 6.913, 21.482], [4.724, 3.529, 19.292], [6.836, 6.831, 19.412], [3.995, 1.668, 23.495], [6.744, 10.406, 19.308], [2.853, 6.912, 23.07], [1.039, 9.86, 14.407], [7.941, 2.445, 14.65], [2.024, 6.582, 19.104], [3.6, 5.012, 15.37], [0.398, 5.245, 19.751], [1.679, 7.099, 15.17], [0.191, 5.168, 21.968], [0.268, 8.887, 19.82], [1.557, 8.665, 23.439], [3.237, 10.453, 18.114], [3.354, 7.037, 17.523], [8.104, 10.413, 23.071], [6.807, 1.668, 23.45], [3.75, 7.056, 15.33], [5.465, 8.618, 19.756], [3.997, 5.159, 23.49], [0.19, 8.667, 21.964], [5.439, 8.665, 21.97], [8.334, 5.654, 19.059], [0.766, 1.619, 19.879], [5.647, 5.183, 19.885], [5.058, 3.995, 17.347], [7.932, 8.545, 19.089], [9.042, 9.634, 16.325], [3.78, 7.474, 13.33], [1.553, 4.867, 17.485], [4.077, 8.911, 16.022], [7.521, 0.536, 14.399], [2.002, 1.859, 13.572], [6.334, 5.248, 16.314], [4.203, 8.861, 18.022], [5.51, 0.151, 15.446], [7.485, 6.962, 13.619], [2.916, 3.828, 16.634], [2.799, 8.45, 19.466], [10.179, 3.247, 18.038], [0.071, 7.123, 17.789], [6.177, 3.787, 14.759], [5.798, 6.472, 15.041], [2.26, 0.282, 16.106], [0.391, 1.674, 10.322], [0.909, 8.107, 13.881], [4.256, 1.927, 14.255], [8.212, 5.246, 16.33]]}, "run_times": ["melt and quench of 2 cells with the learned potential PET-MAD, 64 runs (164 atoms): 2,143 to 8,063 s each on 4 vCPUs (AMD EPYC, Intel Xeon).", "r²SCAN relaxation, 127 runs (164 atoms): 98 to 1,112 s each on 16 vCPUs (AMD EPYC, Intel Xeon).", "HSE06 single point, 3 runs (164 atoms): 463 to 929 s each on 16 vCPUs (AMD EPYC, Intel Xeon)."]}